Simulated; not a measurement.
{"formula": "K2PbPuS4", "space_group": "P2/m", "property": "relaxed structure and formation energy", "method": {"name": "r²SCAN+rVV10", "program": "dft", "known_error": "On compounds of Pa to Cm in our tests, with or without rVV10, it missed over 50 measured formation enthalpies by 0.07 to 0.08 eV per atom and 147 volumes by 2.2% on average."}, "notes": ["A learned potential took the relaxation's first steps, and DFT finished it. No distortion of lower symmetry was looked for, except any that an order of spins or orbitals brings, so the crystal may be unstable against one.", "The values with spin–orbit coupling rest on a further run, with no atom moved and the spins started along c. All the others leave it out. With Pa to Cm we haven't tested the coupling's effect on the formation energy against measurement, and it can differ much between functionals and between programs.", "The hull is built from a list of measured and predicted phases of these elements, in the same method. Most of those were relaxed by a learned potential and then loosely by DFT, which in a few left the potential's cell as it was.", "In our tests the cohesive energies of Th to Cm missed by up to 1 eV per atom.", "Without spin–orbit coupling, which lowers free atoms of Tl, Pb, Bi and Po, the cohesive energy is too high.", "The density takes Pu's mass number as 244.", "A label such as K1 counts that element's sites, in the structure's order.", "The formation energy is relative to bcc K, fcc Pb, distorted δ-Pu (not its usual form, antiferromagnetic in r²SCAN+rVV10, unlike the real metal) and orthorhombic S₈.", "Our list of phases has no other structure of this formula, so none was compared.", "A partly filled 5f shell has several states in r²SCAN, and a calculation can end in one that is up to 0.1 eV per atom above the lowest, with another gap and another ranking of the magnetic orders.", "The moments on plutonium are the spins alone, without the orbital moment, which opposes the spin and is usually as large or larger. The real moments on plutonium, and their order, may be quite different, or they may vanish. With five 5f electrons plutonium's real moment is about 1 μB at most, and with six it is zero, so a larger spin here doesn't mean a larger real moment.", "Plutonium has no stable isotope, so this crystal is radioactive.", "r²SCAN+rVV10 can choose the wrong magnetic order, or give one to a crystal that really has none."], "values": {"formation_energy_eV_per_atom": -1.473, "energy_above_hull_meV_per_atom": 0, "cohesive_energy_eV_per_atom": 4.09, "band_gap_eV": 0.4, "gap_is_direct": false, "least_direct_gap_eV": 0.64, "density_g_per_cm3": 5.04, "volume_Å3_per_atom": 27.11, "magnetic_order": "antiferromagnetic", "kind_of_order_is_decided_in_this_method": true, "net_moment_μB_per_formula_unit": 0.0, "formation_energy_with_spin_orbit_eV_per_atom": -1.449, "band_gap_with_spin_orbit_eV": 0.38, "dimensions_of_bonding": 3, "is_polar": false, "nearest_neighbours_Å": {"Pu–S": 2.67, "Pb–S": 2.94, "K–S": 3.11}, "neighbours": {"K1": "6 S (4 at 3.28 and 2 at 3.34 Å) [KS₆ octahedron, angles 79 to 101°]", "K2": "6 S (2 at 3.11 and 4 at 3.12 Å) [KS₆ octahedron, angles 77 to 103°]", "Pb": "6 S at 2.94 Å [PbS₆ octahedron, angles 80 to 100°]", "Pu": "6 S (2 at 2.67 and 4 at 2.76 Å) [PuS₆ octahedron, angles 83 to 97°]", "S1": "1 Pu at 2.67 Å, 2 Pb at 2.94 Å and 3 K (2 at 3.12 and 1 at 3.34 Å)", "S2": "2 Pu at 2.76 Å, 1 Pb at 2.94 Å and 3 K (1 at 3.11 and 2 at 3.28 Å)"}, "lowest_mixture_of_other_formulas": [{"formula": "K3PbPu2S6", "space_group": "C2/m", "share_of_atoms": 0.75, "formation_energy_eV_per_atom": -1.66, "structure_is_from": "Alexandria"}, {"formula": "K2Pb2S3", "space_group": "Fdd2", "share_of_atoms": 0.109, "formation_energy_eV_per_atom": -0.993, "structure_is_from": "our own calculations"}, {"formula": "K2S3", "space_group": "Cmc2_1", "share_of_atoms": 0.078, "formation_energy_eV_per_atom": -0.972, "structure_is_from": "the Materials Project"}, {"formula": "PbS", "space_group": "Fm-3m", "share_of_atoms": 0.062, "formation_energy_eV_per_atom": -0.671, "structure_is_from": "the Materials Project"}], "energy_above_that_mixture_meV_per_atom": -2}, "structure": {"cell": {"a": 7.267, "b": 4.152, "c": 7.562, "beta": 108.1}, "sites": [["K", "1a", 0, 0, 0], ["K", "1e", 0.5, 0.5, 0], ["Pb", "1f", 0, 0.5, 0.5], ["Pu", "1g", 0.5, 0, 0.5], ["S", "2m", 0.2648, 0, 0.7099], ["S", "2n", 0.2849, 0.5, 0.2964]], "relaxed_in": "r²SCAN+rVV10", "before_relaxation": {"source": "a calculated one from the Alexandria database", "space_group": "P2/m", "cell": {"a": 7.333, "b": 4.173, "c": 7.659, "beta": 107.97}, "sites": [["K", "1a", 0, 0, 0], ["K", "1e", 0.5, 0.5, 0], ["Pb", "1f", 0, 0.5, 0.5], ["Pu", "1g", 0.5, 0, 0.5], ["S", "2m", 0.2652, 0, 0.7066], ["S", "2n", 0.2873, 0.5, 0.3]]}}, "notes_on_the_results": {"notes": ["Through its 6 S, Pb shares edges with 2 Pb and 4 Pu. Through its 6 S, Pu shares edges with 4 Pb and 2 Pu. That count leaves out K.", "Its gap is called direct or indirect in the zone of the magnetic cell, which is twice as large as the crystal's primitive cell and folds its bands. r²SCAN puts the filled 5f levels of plutonium too high and the empty ones too low, so the real gap may be much wider than r²SCAN's.", "Spin–orbit coupling changes the gap by at most a third, and on average narrows the direct gaps by under a third of the least one, so the bands are taken not to be inverted by it.", "A run with spin–orbit coupling can settle in several states, so it was started both afresh and from the saved density of a run without the coupling. The start from the density gives the values with the coupling, since it ended 21 meV per Pu atom below the fresh start, which had a gap of 0.50 eV. These starts can't rule out a still lower state. Each run that read the density was on the DFT code, and its time includes a repeat of the run that saved it."]}, "run_times": {"relaxation_and_ground_state": ["The learned potential PET-OMat, first guess at the structure, which DFT may not use (8 atoms): 5 s on 4 vCPUs (AMD EPYC).", "r²SCAN+rVV10 single point, 6 runs (8 atoms, spin-polarised): from 22 s (96 k-points, light settings) to 79 s (100 k-points, light settings) on 4 vCPUs, summing to 4.7 min.", "r²SCAN+rVV10 single point, 13 runs (spin-polarised): from 12 s (16 atoms, 48 k-points, light settings) to 65 s (32 atoms, 24 k-points, light settings) on 16 vCPUs, summing to 6.0 min.", "r²SCAN+rVV10 relaxation (8 atoms, 96 k-points, spin-polarised, 5 steps): 40 s on 16 vCPUs (AMD EPYC).", "r²SCAN+rVV10 single point with band energies, 3 runs (16 atoms, spin-polarised): from 28 s (30 k-points, bands at 12 k-points) to 95 s (100 k-points, bands at 113 k-points) on 16 vCPUs, summing to 3.3 min.", "r²SCAN+rVV10+SOC single point with band energies, 2 runs (16 atoms, 30 k-points): 2.5 min (bands at 12 k-points) and 13 min (with a search for the band edges over many further k-points) on 16 vCPUs (AMD EPYC).", "r²SCAN+rVV10+SOC single point with band energies, 2 runs (16 atoms, 30 k-points): 12 min (bands at 12 k-points) and 44 min (with a search for the band edges over many further k-points) on 4 vCPUs (Intel Xeon).", "Together these used 11 vCPU-hours."]}}